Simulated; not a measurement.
{"formula": "Ga2(SeO4)3", "space_group": "R-3", "property": "infrared spectrum", "method": {"name": "r²SCAN, from the harmonic vibrations at Γ and the Born charges", "program": "dft", "known_error": "In our tests of r²SCAN on 200 measured infrared and Raman lines of 41 crystals, half of the frequencies were within 1.6% and nine in ten within 7%, soft ones worst, but no intensity was compared with a measurement."}, "notes": ["By symmetry, the optical modes are 17Ag + 17Eg, seen in Raman spectra alone; and 16Au + 16Eu, seen in infrared spectra alone.", "Only a few kinds of bond are examined in naming a mode's motion, so it may also stretch others.", "The lines are at their harmonic, transverse frequencies. Stability away from Γ wasn't calculated. Intensities are areas, averaged over directions and for a mole of the formula as it's written. A relative one has the largest as 100, and is null where symmetry forbids the line. Brackets give the direction of the field that is absorbed. Only the main shares of the kinetic energy are given.", "The remaining notes are on the crystal's structure and ground state.", "The gap in r²SCAN is typically 20 to 30% too narrow, by our tests."], "caution": "Some of these results are doubtful; see the notes after them.", "values": {"infrared_active_lines": 32, "strongest_line_cm-1": 872, "its_intensity_km_per_mol": 1976, "total_intensity_km_per_mol": 9564, "highest_polar_longitudinal_frequency_cm-1": 1009, "lines": [{"frequency_cm-1": 75, "symmetry": "Eg", "relative_intensity": null, "raman_active": true, "kinetic_energy": "O 71%, Se 27%"}, {"frequency_cm-1": 91, "symmetry": "Au (∥ c)", "relative_intensity": 0, "raman_active": false, "kinetic_energy": "O 76%, Se 19%"}, {"frequency_cm-1": 93, "symmetry": "Eu (⊥ c)", "relative_intensity": 0, "raman_active": false, "kinetic_energy": "O 69%, Se 24%"}, {"frequency_cm-1": 107, "symmetry": "Eg", "relative_intensity": null, "raman_active": true, "kinetic_energy": "O 57%, Se 25%, Ga 17%"}, {"frequency_cm-1": 117, "symmetry": "Ag", "relative_intensity": null, "raman_active": true, "kinetic_energy": "Ga 46%, O 39%"}, {"frequency_cm-1": 124, "symmetry": "Ag", "relative_intensity": null, "raman_active": true, "kinetic_energy": "Se 39%, Ga 33%, O 28%"}, {"frequency_cm-1": 130, "symmetry": "Eu (⊥ c)", "relative_intensity": 2, "raman_active": false, "kinetic_energy": "O 40%, Se 36%, Ga 24%"}, {"frequency_cm-1": 132, "symmetry": "Eg", "relative_intensity": null, "raman_active": true, "kinetic_energy": "Ga 40%, Se 31%, O 29%"}, {"frequency_cm-1": 133, "symmetry": "Au (∥ c)", "relative_intensity": 2, "raman_active": false, "kinetic_energy": "Se 45%, O 43%", "motion": "shifts SeO₄ groups"}, {"frequency_cm-1": 143, "symmetry": "Eg", "relative_intensity": null, "raman_active": true, "kinetic_energy": "O 49%, Se 37%", "motion": "shifts SeO₄ groups"}, {"frequency_cm-1": 151, "symmetry": "Ag", "relative_intensity": null, "raman_active": true, "kinetic_energy": "O 58%, Se 36%", "motion": "shifts SeO₄ groups"}, {"frequency_cm-1": 166, "symmetry": "Eu (⊥ c)", "relative_intensity": 10, "raman_active": false, "kinetic_energy": "O 80%", "motion": "turns SeO₄ groups"}, {"frequency_cm-1": 170, "symmetry": "Eg", "relative_intensity": null, "raman_active": true, "kinetic_energy": "O 54%, Ga 30%, Se 16%"}, {"frequency_cm-1": 183, "symmetry": "Ag", "relative_intensity": null, "raman_active": true, "kinetic_energy": "O 53%, Ga 39%"}, {"frequency_cm-1": 190, "symmetry": "Ag", "relative_intensity": null, "raman_active": true, "kinetic_energy": "O 61%, Se 38%", "motion": "shifts SeO₄ groups"}, {"frequency_cm-1": 192, "symmetry": "Eu (⊥ c)", "relative_intensity": 8, "raman_active": false, "kinetic_energy": "Ga 40%, O 40%, Se 20%"}, {"frequency_cm-1": 198, "symmetry": "Au (∥ c)", "relative_intensity": 15, "raman_active": false, "kinetic_energy": "O 57%, Ga 34%"}, {"frequency_cm-1": 209, "symmetry": "Au (∥ c)", "relative_intensity": 6, "raman_active": false, "kinetic_energy": "O 56%, Ga 32%"}, {"frequency_cm-1": 210, "symmetry": "Eu (⊥ c)", "relative_intensity": 9, "raman_active": false, "kinetic_energy": "O 76%, Se 17%"}, {"frequency_cm-1": 227, "symmetry": "Ag", "relative_intensity": null, "raman_active": true, "kinetic_energy": "O 73%, Ga 22%"}, {"frequency_cm-1": 228, "symmetry": "Eg", "relative_intensity": null, "raman_active": true, "kinetic_energy": "O 72%, Se 17%", "motion": "turns SeO₄ groups"}, {"frequency_cm-1": 229, "symmetry": "Au (∥ c)", "relative_intensity": 0, "raman_active": false, "kinetic_energy": "O 76%, Se 20%"}, {"frequency_cm-1": 233, "symmetry": "Eu (⊥ c)", "relative_intensity": 5, "raman_active": false, "kinetic_energy": "O 65%, Ga 24%"}, {"frequency_cm-1": 245, "symmetry": "Au (∥ c)", "relative_intensity": 0, "raman_active": false, "kinetic_energy": "O 49%, Ga 39%"}, {"frequency_cm-1": 260, "symmetry": "Ag", "relative_intensity": null, "raman_active": true, "kinetic_energy": "O 49%, Ga 33%, Se 18%"}, {"frequency_cm-1": 266, "symmetry": "Eg", "relative_intensity": null, "raman_active": true, "kinetic_energy": "O 69%, Ga 28%"}, {"frequency_cm-1": 276, "symmetry": "Ag", "relative_intensity": null, "raman_active": true, "kinetic_energy": "O 76%, Se 24%"}, {"frequency_cm-1": 276, "symmetry": "Eu (⊥ c)", "relative_intensity": 29, "raman_active": false, "kinetic_energy": "O 47%, Ga 36%, Se 17%"}, {"frequency_cm-1": 280, "symmetry": "Eg", "relative_intensity": null, "raman_active": true, "kinetic_energy": "O 51%, Ga 28%, Se 22%"}, {"frequency_cm-1": 289, "symmetry": "Au (∥ c)", "relative_intensity": 11, "raman_active": false, "kinetic_energy": "O 83%", "motion": "turns SeO₄ groups"}, {"frequency_cm-1": 306, "symmetry": "Eu (⊥ c)", "relative_intensity": 2, "raman_active": false, "kinetic_energy": "O 88%", "motion": "bends SeO₄ groups"}, {"frequency_cm-1": 330, "symmetry": "Eg", "relative_intensity": null, "raman_active": true, "kinetic_energy": "O 91%", "motion": "bends SeO₄ groups"}, {"frequency_cm-1": 344, "symmetry": "Au (∥ c)", "relative_intensity": 0, "raman_active": false, "kinetic_energy": "O 61%, Se 22%, Ga 17%", "motion": "bends SeO₄ groups"}, {"frequency_cm-1": 345, "symmetry": "Ag", "relative_intensity": null, "raman_active": true, "kinetic_energy": "O 91%", "motion": "bends SeO₄ groups"}, {"frequency_cm-1": 382, "symmetry": "Eu (⊥ c)", "relative_intensity": 6, "raman_active": false, "kinetic_energy": "O 83%", "motion": "bends SeO₄ groups"}, {"frequency_cm-1": 385, "symmetry": "Eg", "relative_intensity": null, "raman_active": true, "kinetic_energy": "O 75%, Se 19%", "motion": "bends SeO₄ groups"}, {"frequency_cm-1": 389, "symmetry": "Ag", "relative_intensity": null, "raman_active": true, "kinetic_energy": "O 90%", "motion": "bends SeO₄ groups"}, {"frequency_cm-1": 390, "symmetry": "Eu (⊥ c)", "relative_intensity": 16, "raman_active": false, "kinetic_energy": "O 83%", "motion": "bends SeO₄ groups"}, {"frequency_cm-1": 404, "symmetry": "Eg", "relative_intensity": null, "raman_active": true, "kinetic_energy": "O 82%", "motion": "bends SeO₄ groups"}, {"frequency_cm-1": 407, "symmetry": "Au (∥ c)", "relative_intensity": 4, "raman_active": false, "kinetic_energy": "O 86%", "motion": "bends SeO₄ groups"}, {"frequency_cm-1": 417, "symmetry": "Ag", "relative_intensity": null, "raman_active": true, "kinetic_energy": "O 83%, Se 16%", "motion": "bends SeO₄ groups"}, {"frequency_cm-1": 419, "symmetry": "Au (∥ c)", "relative_intensity": 1, "raman_active": false, "kinetic_energy": "O 73%", "motion": "bends SeO₄ groups"}, {"frequency_cm-1": 440, "symmetry": "Eu (⊥ c)", "relative_intensity": 20, "raman_active": false, "kinetic_energy": "O 76%, Se 18%", "motion": "bends SeO₄ groups"}, {"frequency_cm-1": 448, "symmetry": "Au (∥ c)", "relative_intensity": 9, "raman_active": false, "kinetic_energy": "O 80%, Se 17%", "motion": "bends SeO₄ groups"}, {"frequency_cm-1": 451, "symmetry": "Eg", "relative_intensity": null, "raman_active": true, "kinetic_energy": "O 80%", "motion": "bends SeO₄ groups"}, {"frequency_cm-1": 457, "symmetry": "Ag", "relative_intensity": null, "raman_active": true, "kinetic_energy": "O 77%", "motion": "bends SeO₄ groups"}, {"frequency_cm-1": 475, "symmetry": "Au (∥ c)", "relative_intensity": 8, "raman_active": false, "kinetic_energy": "O 77%, Se 22%", "motion": "bends SeO₄ groups"}, {"frequency_cm-1": 484, "symmetry": "Eg", "relative_intensity": null, "raman_active": true, "kinetic_energy": "O 77%, Se 18%", "motion": "bends SeO₄ groups"}, {"frequency_cm-1": 500, "symmetry": "Eu (⊥ c)", "relative_intensity": 9, "raman_active": false, "kinetic_energy": "O 76%, Se 17%", "motion": "bends SeO₄ groups"}, {"frequency_cm-1": 509, "symmetry": "Ag", "relative_intensity": null, "raman_active": true, "kinetic_energy": "O 74%, Se 17%", "motion": "bends SeO₄ groups"}, {"frequency_cm-1": 830, "symmetry": "Eg", "relative_intensity": null, "raman_active": true, "kinetic_energy": "O 81%, Se 19%", "motion": "stretches Se–O antisymmetrically"}, {"frequency_cm-1": 831, "symmetry": "Eu (⊥ c)", "relative_intensity": 5, "raman_active": false, "kinetic_energy": "O 82%, Se 18%", "motion": "stretches Se–O antisymmetrically"}, {"frequency_cm-1": 861, "symmetry": "Au (∥ c)", "relative_intensity": 78, "raman_active": false, "kinetic_energy": "O 85%", "motion": "stretches Se–O antisymmetrically"}, {"frequency_cm-1": 867, "symmetry": "Eg", "relative_intensity": null, "raman_active": true, "kinetic_energy": "O 83%, Se 17%", "motion": "stretches Se–O antisymmetrically"}, {"frequency_cm-1": 867, "symmetry": "Ag", "relative_intensity": null, "raman_active": true, "kinetic_energy": "O 82%, Se 18%", "motion": "stretches Se–O antisymmetrically"}, {"frequency_cm-1": 872, "symmetry": "Eu (⊥ c)", "relative_intensity": 100, "raman_active": false, "kinetic_energy": "O 84%, Se 16%", "motion": "stretches Se–O antisymmetrically"}, {"frequency_cm-1": 881, "symmetry": "Eu (⊥ c)", "relative_intensity": 87, "raman_active": false, "kinetic_energy": "O 85%", "motion": "stretches Se–O antisymmetrically"}, {"frequency_cm-1": 886, "symmetry": "Eg", "relative_intensity": null, "raman_active": true, "kinetic_energy": "O 88%", "motion": "stretches Se–O"}, {"frequency_cm-1": 908, "symmetry": "Ag", "relative_intensity": null, "raman_active": true, "kinetic_energy": "O 86%", "motion": "stretches Se–O antisymmetrically"}, {"frequency_cm-1": 910, "symmetry": "Eg", "relative_intensity": null, "raman_active": true, "kinetic_energy": "O 91%", "motion": "stretches Se–O"}, {"frequency_cm-1": 912, "symmetry": "Eu (⊥ c)", "relative_intensity": 16, "raman_active": false, "kinetic_energy": "O 92%", "motion": "stretches Se–O"}, {"frequency_cm-1": 912, "symmetry": "Au (∥ c)", "relative_intensity": 19, "raman_active": false, "kinetic_energy": "O 95%", "motion": "stretches Se–O"}, {"frequency_cm-1": 923, "symmetry": "Ag", "relative_intensity": null, "raman_active": true, "kinetic_energy": "O 94%", "motion": "stretches Se–O"}, {"frequency_cm-1": 966, "symmetry": "Au (∥ c)", "relative_intensity": 0, "raman_active": false, "kinetic_energy": "O 84%, Se 16%", "motion": "stretches Se–O antisymmetrically"}, {"frequency_cm-1": 990, "symmetry": "Ag", "relative_intensity": null, "raman_active": true, "kinetic_energy": "O 84%, Se 16%", "motion": "stretches Se–O antisymmetrically"}, {"frequency_cm-1": 997, "symmetry": "Au (∥ c)", "relative_intensity": 5, "raman_active": false, "kinetic_energy": "O 84%, Se 16%", "motion": "stretches Se–O antisymmetrically"}]}, "structure": {"cell": {"a": 8.386, "c": 22.788}, "sites": [["Ga", "6c", 0, 0, 0.1428], ["Ga", "6c", 0, 0, 0.3496], ["Se", "18f", 0.0022, 0.2894, 0.7489], ["O", "18f", 0.0151, 0.8088, 0.1874], ["O", "18f", 0.045, 0.1994, 0.0879], ["O", "18f", 0.0965, 0.221, 0.3985], ["O", "18f", 0.0994, 0.2216, 0.6995]], "relaxed_in": "r²SCAN", "starting_structure": "a calculated one from the Materials Cloud three-dimensional crystals database, as copied in the data set Massive Atomic Diversity"}, "ground_state": {"method": "r²SCAN", "program": "dft", "energy_above_hull_meV_per_atom": 0, "magnetic_order": "none"}, "notes_on_the_results": {"notes": ["The second strongest line, at 881 cm⁻¹, is 87% as strong as the strongest, so a small error could make them change places.", "The Born charges, as means over directions and each element's atoms, are 3.83 for Ga, 3.65 for Se and −1.55 for O. A line's dipole needn't follow from the mean Born charges, since their principal values run from −2.85 to −0.85 for O."]}, "run_times": {"this_property": ["r²SCAN DFPT Γ-point phonons, permittivity and Born charges with their ground state (34 atoms, 25 k-points, further k-points of its own for the field's response): 61 s on 16 vCPUs (AMD EPYC)."]}}